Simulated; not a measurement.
{"formula": "Y2Ir5AlB2", "space_group": "P4/mbm", "property": "Mössbauer parameters", "of": {"nucleus": "193Ir"}, "method": {"name": "r²SCAN", "program": "dft", "known_error": "These runs use's own PAW data, which differ from the ground state's."}, "notes": ["Spin–orbit coupling is left out, which can move the gradients at and beside Ir. In our tests it moved some heavy elements' by next to nothing, and Bi's in Bi₂Se₃ by over half.", "Where the asymmetry is near 1, the signs and Vzz's axis say little."], "structure": {"cell": {"a": 9.594, "c": 3.1}, "sites": [["Y", "4g", 0.1775, 0.6775, 0], ["Ir", "2c", 0, 0.5, 0.5], ["Ir", "8j", 0.0679, 0.2192, 0.5], ["Al", "2a", 0, 0, 0], ["B", "4g", 0.3782, 0.8782, 0]], "relaxed_in": "r²SCAN", "starting_structure": "a calculated one from the Alexandria database"}, "values": {"sites": {"Ir1": {"isomer_shift_mm_per_s": 0.22, "quadrupole_splitting_mm_per_s": -2.59, "Vzz_1e21_V_per_m2": -14.7, "asymmetry": 0.97, "Vzz_axis": "at right angles to c"}, "Ir2": {"isomer_shift_mm_per_s": -0.21, "quadrupole_splitting_mm_per_s": -1.44, "Vzz_1e21_V_per_m2": -9.03, "asymmetry": 0.48, "Vzz_axis": "at right angles to c"}}, "mean_isomer_shift_mm_per_s": -0.12}, "ground_state": {"method": "r²SCAN", "program": "dft", "energy_above_hull_meV_per_atom": 12, "magnetic_order": "none"}, "notes_on_the_results": {"notes": ["The parameters are for atoms at rest. Velocities are for the γ ray of 73 keV. The splitting has the sign of eQVzz, for the ground level's tabulated quadrupole moment Q of +751 mb (Stone, IAEA, INDC(NDS)-0833, 2021). A site's number counts its element's sites in the structure's order.", "By Löwdin's projections in the DFT code, Ir1's d orbitals hold 7.88 electrons, and dxy + dx²−y² − (dxz + dyz)/2 − dz² is +0.19, with z along the axis of Vzz; Ir2's d orbitals hold 7.98 electrons, and dxy + dx²−y² − (dxz + dyz)/2 − dz² is +0.10, with z along the axis of Vzz. These counts move charge from anions to cations, so they compare only between sites with like neighbours, and to about 0.03 electron. A positive imbalance makes Vzz more positive, but uneven p orbitals, which aren't counted, often outweigh it.", "The isomer shift is against Ir metal, from the density at the nucleus by a straight line that is fitted to the measured shifts of 7 sites. So few sites make the known error itself unsure, and five of them are complex ions, which we calculated in salts of our own choice."]}, "run_times": {"this_property": ["r²SCAN single point with electric field gradients (20 atoms, 650 k-points): 63 s on 4 vCPUs (Intel Xeon).", "r²SCAN single point with electric field gradients on a coarser k-mesh as a check (20 atoms, 324 k-points): 56 s on 4 vCPUs (Intel Xeon).", "r²SCAN single point (20 atoms, 324 k-points): 12 s on 16 vCPUs (AMD EPYC).", "Together these used 11 vCPU-minutes."]}}